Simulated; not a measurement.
{"formula": "Sr2MnN2", "space_group": "C2/m", "property": "relaxed structure and formation energy", "method": {"name": "r²SCAN", "program": "dft", "known_error": "On compounds other than oxides and halides in our tests, it missed measured formation enthalpies by 0.06 eV per atom and volumes by 1.6% on average. Its competing phases and elements may have used any of our builds. Put on one zero, their energies agreed within 0.13 meV per atom in nine of ten, but about one magnetic run in fifty ended in another state."}, "notes": ["A learned potential took the relaxation's first steps, and DFT finished it. No distortion of lower symmetry was looked for, except any that an order of spins or orbitals brings, so the crystal may be unstable against one.", "The hull is built from a list of measured and predicted phases of these elements, in the same method. Most of those were relaxed by a learned potential and then loosely by DFT, which in a few left the potential's cell as it was.", "In our tests the cohesive energies of 22 transition metals missed by 0.4 eV per atom on average, and a compound carries its elements' errors in proportion.", "A label such as Sr1 counts that element's sites, in the structure's order.", "The formation energy is relative to fcc Sr (ferromagnetic in r²SCAN, unlike the real metal; the moments lower that metal by about 8 meV per Sr atom), antiferromagnetic δ-Mn (lower in r²SCAN than its usual form) and N₂ molecules.", "Its gap is called direct or indirect in the zone of the magnetic cell, which is twice as large as the crystal's primitive cell and folds its bands.", "r²SCAN can choose the wrong magnetic order, or give one to a crystal that really has none."], "caution": "Some of these results are doubtful; see the notes after them.", "values": {"formation_energy_eV_per_atom": -0.79, "energy_above_hull_meV_per_atom": 34, "cohesive_energy_eV_per_atom": 4.07, "band_gap_eV": 0.67, "gap_is_direct": false, "least_direct_gap_eV": 0.76, "density_g_per_cm3": 4.71, "volume_Å3_per_atom": 18.2, "magnetic_order": "antiferromagnetic", "kind_of_order_is_decided_in_this_method": true, "net_moment_μB_per_formula_unit": 0.0, "dimensions_of_bonding": 3, "is_polar": false, "nearest_neighbours_Å": {"Mn–N": 1.81, "Sr–N": 2.48}, "neighbours": {"Sr1": "4 N (1 at 2.48, 2 at 2.71 and 1 at 2.75 Å) [SrN₄, with angles of 91, 98 and 164°]", "Sr2": "5 N at 2.62 to 2.79 Å [distorted SrN₅ square pyramid]", "Mn": "3 N (1 at 1.81, 1 at 1.86 and 1 at 1.93 Å) and 1 Mn at 2.51 Å [MnN₃, flat, with angles of 97, 119 and 144°]", "N1": "1 Mn at 1.81 Å and 5 Sr at 2.48 to 2.76 Å", "N2": "2 Mn at 1.86 and 1.93 Å (83° apart) and 4 Sr (1 at 2.62, 2 at 2.71 and 1 at 2.79 Å)"}, "shortest_distances_of_other_pairs_Å": {"Sr–Mn": 3.11, "Sr–Sr": 3.43}, "lowest_mixture_of_other_formulas": [{"formula": "Sr3MnN3", "space_group": "P6_3/m", "share_of_atoms": 0.933, "formation_energy_eV_per_atom": -0.883, "structure_is_from": "the Materials Project"}, {"formula": "Mn", "share_of_atoms": 0.067}], "energy_above_that_mixture_meV_per_atom": 34}, "structure": {"cell": {"a": 11.427, "b": 5.367, "c": 6.86, "beta": 120.07}, "sites": [["Sr", "4i", 0.0316, 0, 0.2722], ["Sr", "4i", 0.3195, 0, 0.8806], ["Mn", "4i", 0.3738, 0, 0.3729], ["N", "4i", 0.2, 0, 0.1443], ["N", "4i", 0.488, 0, 0.6957]], "relaxed_in": "r²SCAN", "before_relaxation": {"source": "a calculated one from the Alexandria database", "space_group": "C2/m", "cell": {"a": 11.447, "b": 5.36, "c": 6.938, "beta": 121.31}, "sites": [["Sr", "4i", 0.0373, 0, 0.2794], ["Sr", "4i", 0.3163, 0, 0.8817], ["Mn", "4i", 0.3754, 0, 0.3724], ["N", "4i", 0.2009, 0, 0.1411], ["N", "4i", 0.4872, 0, 0.688]]}}, "notes_on_the_results": {"notes": ["Through its 4 N, Sr1 shares edges with 5 Sr, and corners with 4 Sr (Sr–N–Sr 82 to 164°) and 6 Mn. Through its 5 N, Sr2 shares edges with 7 Sr and 1 Mn, and corners with 4 Sr (Sr–N–Sr 82 to 171°) and 5 Mn. Through its 3 N, Mn shares edges with 1 Sr and 1 Mn, and corners with 11 Sr.", "Another structure of this formula, one from the Materials Project in space group P-1, lies 46 meV per atom above the crystal.", "Without a U, the gap in r²SCAN of a compound with moments on an open d shell can be several times too narrow."]}, "run_times": {"relaxation_and_ground_state": ["The learned potential PET-OMat, first guess at the structure, which DFT may not use (10 atoms): 10 s on 4 vCPUs (AMD EPYC).", "r²SCAN single point, 2 runs (10 atoms): 6 s (60 k-points, spin-polarised) and 7 s (240 k-points, light settings) on 4 vCPUs (AMD EPYC).", "r²SCAN single point, 25 runs (spin-polarised): from 6 s (20 atoms, 120 k-points, light settings) to 25 s (20 atoms, 120 k-points) on 16 vCPUs (AMD EPYC), summing to 5.2 min.", "r²SCAN relaxation, 5 runs: from 13 s (10 atoms, 240 k-points, spin-polarised, 6 steps) to 24 s (20 atoms, 60 k-points, spin-polarised, 6 steps) on 16 vCPUs (AMD EPYC), summing to 80 s.", "r²SCAN single point with band energies, 6 runs (20 atoms, 120 k-points, spin-polarised): from 19 s (bands at 18 k-points) to 30 s (bands at 62 k-points) on 16 vCPUs (AMD EPYC), summing to 2.4 min.", "Together these used 2.4 vCPU-hours."]}}